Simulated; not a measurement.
{"formula": "ZrInBi", "space_group": "I4/mmm", "property": "relaxed structure and formation energy", "method": {"name": "r²SCAN+rVV10", "program": "dft"}, "notes": ["A learned potential took the relaxation's first steps, and DFT finished it. No distortion of lower symmetry was looked for, except any that an order of spins or orbitals brings, so the crystal may be unstable against one.", "The values with spin–orbit coupling rest on a further run, with no atom moved. All the others leave it out. In our tests on four compounds of Pb, formation energies lay 0.12 eV per atom below measured enthalpies on average without the coupling, and 0.03 below with it.", "The hull is built from a list of measured and predicted phases of these elements, in the same method. Most of those were relaxed by a learned potential and then loosely by DFT, which in a few left the potential's cell as it was.", "In our tests the cohesive energies of 22 transition metals missed by 0.4 eV per atom on average, and a compound carries its elements' errors in proportion.", "Without spin–orbit coupling, which lowers free atoms of Tl, Pb, Bi and Po, the cohesive energy is too high.", "The states at the Fermi level are averaged over about 0.1 eV.", "Our list of phases has no other structure of this formula, so none was compared."], "structure": {"cell": {"a": 4.604, "c": 14.459}, "sites": [["Zr", "4c", 0, 0.5, 0], ["In", "4e", 0, 0, 0.1418], ["Bi", "4e", 0, 0, 0.3488]], "relaxed_in": "r²SCAN+rVV10", "before_relaxation": {"source": "a calculated one from the Alexandria database", "space_group": "I4/mmm", "cell": {"a": 4.646, "c": 14.735}, "sites": [["Zr", "4c", 0, 0.5, 0], ["In", "4e", 0, 0, 0.1403], ["Bi", "4e", 0, 0, 0.349]]}}, "values": {"formation_energy_eV_per_atom": -0.311, "energy_above_hull_meV_per_atom": 94, "cohesive_energy_eV_per_atom": 4.04, "band_gap_eV": 0.0, "states_at_fermi_level_per_eV_per_atom": 0.25, "unenhanced_sommerfeld_coefficient_mJ_per_K2_per_mol_of_atoms": 0.58, "density_g_per_cm3": 9.0, "volume_Å3_per_atom": 25.54, "magnetic_order": "none", "formation_energy_with_spin_orbit_eV_per_atom": -0.284, "band_gap_with_spin_orbit_eV": 0.0, "states_at_fermi_level_with_spin_orbit_per_eV_per_atom": 0.24, "dimensions_of_bonding": 3, "is_polar": false, "nearest_neighbours_Å": {"In–Bi": 2.99, "Zr–In": 3.08}, "neighbours": {"Zr": "4 In at 3.08 Å, 4 Bi at 3.17 Å and 4 Zr at 3.26 Å [cuboctahedron]", "In": "5 Bi (1 at 2.99 and 4 at 3.26 Å) and 4 Zr at 3.08 Å", "Bi": "5 In (1 at 2.99 and 4 at 3.26 Å) and 4 Zr at 3.17 Å"}, "lowest_mixture_of_other_formulas": [{"formula": "ZrBi2", "space_group": "Pnnm", "share_of_atoms": 0.5, "formation_energy_eV_per_atom": -0.387, "structure_is_from": "the Materials Project"}, {"formula": "ZrIn2", "space_group": "I4_1/amd", "share_of_atoms": 0.5, "formation_energy_eV_per_atom": -0.422, "structure_is_from": "the Materials Project"}], "energy_above_that_mixture_meV_per_atom": 94}, "notes_on_the_results": {"notes": ["The formation energy is relative to ω-Zr (lower in r²SCAN+rVV10 than its usual form), fcc In and rhombohedral Bi.", "No lower state came from starting with parallel spins.", "Its electrons could fill whole bands, but these overlap the next by at least 0.77 eV."], "on_the_method": {"known_error": "On compounds with a large volume per atom in our tests, it missed measured formation enthalpies by 0.06 eV per atom and volumes by 1.7% on average. Its competing phases and elements may have used any of our builds. Put on one zero, their energies agreed within 0.13 meV per atom in nine of ten, but about one magnetic run in fifty ended in another state."}}, "run_times": {"relaxation_and_ground_state": ["The learned potential PET-MAD, first guess at the structure, which DFT may not use (6 atoms): 12 s on 4 vCPUs (AMD EPYC).", "r²SCAN+rVV10 single point, 5 runs (6 atoms): from 5 s (75 k-points, spin-polarised) to 12 s (243 k-points, spin-polarised, light settings) on 4 vCPUs, summing to 39 s.", "r²SCAN+rVV10 relaxation (6 atoms, 243 k-points, 6 steps): 8 s on 4 vCPUs (AMD EPYC).", "r²SCAN+rVV10 single point with band energies, 2 runs (6 atoms, 288 k-points): 4 s (bands at 153 k-points) and 6 s (bands at 546 k-points) on 16 vCPUs (AMD EPYC).", "r²SCAN+rVV10 single point with band energies, 2 runs (6 atoms, 288 k-points, bands at 18 k-points): 5 s each on 4 vCPUs (AMD EPYC).", "r²SCAN+rVV10 single point with density of states (6 atoms, 147 k-points, 1,176-point k-mesh for the density of states): 13 s on 4 vCPUs (Intel Xeon).", "r²SCAN+rVV10+SOC single point with density of states (6 atoms, 147 k-points, 1,176-point k-mesh for the density of states): 17 s on 16 vCPUs (Intel Xeon).", "Together these used 13 vCPU-minutes."]}}